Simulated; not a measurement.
{"formula": "C10H12N2O10Zn2", "space_group": "P2_1/c", "property": "effective masses", "method": {"name": "r²SCAN+rVV10 without spin–orbit coupling or phonons, as the bare bands' conductivity masses, averaged over each edge's carriers at 300 K", "program": "The DFT code and BoltzTraP2 26.3.1"}, "notes": ["A carrier's mass is the harmonic mean over directions.", "The distance to the next band is the least at one k-point, among the states within 0.1 eV of the edge.", "A density-of-states mass gives the effective density of states at 300 K, and can lie under the conductivity mass where a band isn't parabolic.", "Values are capped at 50 mₑ. A heavier mass is only rough, and the interpolation's noise can make it far too light.", "Coordinates of k are in the reciprocal axes of the conventional cell.", "The remaining notes are on the crystal's structure and ground state.", "The gap in r²SCAN+rVV10 is typically 20 to 30% too narrow, by our tests."], "caution": "Some of these results are doubtful; see the notes after them.", "structure": {"cell": {"a": 6.764, "b": 13.719, "c": 9.846, "beta": 131.08}, "sites": [["N", "4e", 0.1075, 0.0682, 0.4594], ["H", "4e", 0.0219, 0.5336, 0.6025], ["H", "4e", 0.2202, 0.0859, 0.8986], ["H", "4e", 0.2699, 0.6215, 0.2316], ["H", "4e", 0.4636, 0.4982, 0.1583], ["H", "4e", 0.3355, 0.7071, 0.4845], ["H", "4e", 0.4515, 0.2109, 0.7994], ["Zn", "4e", 0.284, 0.1852, 0.4129], ["C", "4e", 0.0659, 0.1014, 0.9034], ["C", "4e", 0.1489, 0.5668, 0.1281], ["C", "4e", 0.1381, 0.6616, 0.7633], ["C", "4e", 0.1992, 0.1552, 0.0788], ["C", "4e", 0.2565, 0.4988, 0.088], ["O", "4e", 0.078, 0.7463, 0.7774], ["O", "4e", 0.2001, 0.1159, 0.1946], ["O", "4e", 0.3101, 0.2357, 0.1032], ["O", "4e", 0.3575, 0.6225, 0.8819], ["O", "4e", 0.4819, 0.1921, 0.9084]], "relaxed_in": "r²SCAN+rVV10", "starting_structure": "a measured one from the Crystallography Open Database"}, "values": {"electron_mass_mₑ": 46, "electron_masses_by_direction_mₑ": {"at 7° from the normal to the ab plane": 23, "at 7° from a": "over 50", "along b": "over 50"}, "electron_density_of_states_mass_mₑ": 19, "effective_density_of_conduction_states_at_300_K_per_cm3": 2.1e+21, "conduction_bottom_at": "near k = (0.04, 0, −0.46)", "distance_to_the_next_conduction_band_eV": 0.0, "hole_mass_mₑ": 3.7, "hole_masses_by_direction_mₑ": {"normal to the ab plane": 1.5, "along a": 9.7, "along b": 27}, "hole_density_of_states_mass_mₑ": 5.1, "effective_density_of_valence_states_at_300_K_per_cm3": 2.9e+20, "valence_top_at": "Γ", "distance_to_the_next_valence_band_eV": 0.0}, "ground_state": {"method": "r²SCAN+rVV10", "program": "dft", "energy_above_hull_meV_per_atom": 145, "magnetic_order": "none"}, "notes_on_the_results": {"notes": ["Electrons, whose edge lies at a point near k = (0.04, 0, −0.46): 22.6 mₑ at 7° from the normal to the ab plane, 76 at 7° from a and 130 along b, with a harmonic mean of 46.2. Their density-of-states mass, with all bands and valleys, is 19.0 mₑ. At the edge's own wavevector, the next band lies 0.01 eV higher. Among the states within 0.1 eV of the edge, that vertical distance falls to zero.", "The remaining notes are on the crystal's structure and ground state.", "Its volume ends 6% smaller than in the measured structure from which it began."], "on_the_method": {"known_error": "We have no test on bands as narrow as its electrons' and holes', whose masses depend strongly on the functional, and whose real carriers often hop as small polarons."}}, "run_times": {"this_property": ["r²SCAN+rVV10 single point with band energies, 6 runs (72 atoms, 18 k-points): from 11 s (bands at 1 k-point) to 76 s (bands at 320 k-points) on 16 vCPUs (AMD EPYC), summing to 4.8 min.", "BoltzTraP2, band interpolation and Boltzmann transport (72 atoms, 8 bands, 277 irreducible k-points): 3 s on 4 vCPUs (AMD EPYC).", "Together these used 76 vCPU-minutes."]}}